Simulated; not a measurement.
{"formula": "Na3LiSn2O6", "space_group": "C2/m", "property": "refractive index and optical absorption", "method": {"name": "r²SCAN by independent particles, moved to HSE06's gap, without excitons, local fields, phonons or spin–orbit coupling", "program": "dft", "known_error": "In our tests on 54 crystals with direct gaps over 1.2 eV, it missed the refractive index measured below the gap by 3% on average, while Abbe numbers were about a quarter too high, and absorption near the edge was often only half the measured."}, "notes": ["The remaining notes are on the crystal's structure and ground state.", "The gap in r²SCAN is typically 20 to 30% too narrow, by our tests."], "values": {"refractive_index_at_long_wavelengths": 1.77, "electronic_permittivity": 3.13, "refractive_index_at_589_nm": 1.8, "refractive_index_at_589_nm_by_polarisation": {"perpendicular to the ab plane": 1.76, "along b": 1.81, "along a": 1.82}, "birefringence_at_long_wavelengths": 0.053, "birefringence_at_589_nm": 0.057, "abbe_number": 39, "onset_of_direct_absorption_at_1_per_μm_eV": 4.84, "onset_above_band_gap_eV": 0.25, "onset_of_direct_absorption_at_10_per_μm_eV": 5.28, "direct_absorption_at_589_nm_per_μm": 0, "efficiency_of_an_ideal_solar_cell_0.5_μm_thick_by_direct_absorption_percent": 0.0}, "structure": {"cell": {"a": 5.428, "b": 9.397, "c": 5.691, "beta": 108.52}, "sites": [["Na", "2a", 0, 0, 0], ["Na", "4g", 0, 0.3427, 0], ["Li", "2d", 0, 0.5, 0.5], ["Sn", "4h", 0, 0.1673, 0.5], ["O", "4i", 0.2165, 0, 0.7092], ["O", "8j", 0.2477, 0.323, 0.7105]], "relaxed_in": "r²SCAN", "starting_structure": "a calculated one, made by putting other elements into a structure from the Materials Project or the Crystallography Open Database and relaxing it with the learned potential PET-OMat"}, "ground_state": {"method": "r²SCAN", "program": "dft", "energy_above_hull_meV_per_atom": 0, "magnetic_order": "none"}, "notes_on_the_results": {"notes": ["Every transition is moved up by 0.98 eV, which makes the least direct gap 4.72 eV, as in HSE06. The band gap in HSE06 is 4.59 eV, and without phonons nothing is absorbed between the two.", "The transition across r²SCAN's least direct gap, at Γ, is forbidden or nearly so: its Kane energy 2|p|²/m is under 0.01 eV. The first transition at that point whose mean Kane energy is 1 eV or more lies 0.14 eV higher.", "The polarisations' onsets lie close together: their spread, from where one reaches 1 per μm to where all do, is 0.07 eV.", "Up to 12 eV, the mean ε₂, smoothed by 0.1 eV, has peaks of 1.7 at 7.1 eV, 4.2 at 9.4 eV and 2.9 at 11.8 eV.", "The onsets share the error of HSE06's gap. In our tests on crystals other than halides to which it gave 4 to 6 eV, HSE06 missed 14 measured band gaps by 0.4 eV on average, nearly always too narrow, and 28 edges of absorption by as much, either way."]}, "run_times": {"this_property": ["HSE06 single point with band energies (12 atoms, 36 k-points, bands at 6 k-points): 10 s on 16 vCPUs (Intel Xeon).", "r²SCAN single point with independent-particle optics (12 atoms, 5×5×5 k-mesh, 80 bands, k·p interpolation between the k-points): 56 s on 4 vCPUs (Intel Xeon).", "r²SCAN single point with independent-particle optics (12 atoms, 5×5×5 k-mesh, 1 k-point for the optics, 20 empty bands): 19 s on 4 vCPUs (Intel Xeon).", "Together these used 7.7 vCPU-minutes."]}}